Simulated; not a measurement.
{"property": "migration barrier of a dopant or an impurity", "host": "SnO2", "host_structure": "rutile", "guest": "C", "defect": "interstitial C", "charge": 4, "unpaired_electrons": 0, "choice_of_charge": "A rough first look in r²SCAN tried the charges +4, +2, 0 and −2. This one was taken as the lowest of those over part of the gap. It needn't be the stable one at a given Fermi level.", "definition": "The highest point of the lowest path that was found on which the guest can travel without end in at least one direction, counted from the defect's lowest form (a form is a relaxed local minimum), at a fixed charge and spin. As for diffusion in equilibrium, the path needn't pass through that form, though a guest that starts there has to get out of it first. The guest may take a host atom's site while that atom stays beside it (within 3.3 Å for the lowest form, unless the path has a lower one, and about 4.7 Å on the way, or 0.3 Å more in the larger cell). It leaves out the energy to form the defect, and any trapping at others.", "method": "Plane-wave PAW DFT in our DFT code, on the host's r²SCAN lattice, with the supercell fixed and all atoms free. Forms were relaxed from many starts and joined by climbing-image elastic bands, in r²SCAN at 420 eV, in 72 sites with one mean-value k-point. The search then went on from its low forms and hops in 270 sites with one mean-value k-point. In all it took 87 relaxations and 68 bands in r²SCAN. r²SCAN's barrier is from single points on the deciding structures, at 520 eV with 2×2×2 k-points. HSE06's adds to each of those the change from r²SCAN to HSE06 in the 72-site cell, where both relaxed the forms and the bands. HSE06 had no search of its own. The barrier has no spin polarisation. Single points at 420 eV, with the searches' k-points, then tested the lowest form and the highest saddle against r²SCAN's triplet and, if that lay under 2.5 eV above, against a start with opposite spins. Warnings about magnetism can come from those. A charged cell has a uniform background, and no correction, which would nearly cancel in a barrier. There is no zero-point, thermal, spin–orbit or added dispersion term.", "known_errors": "Against measured barriers of interstitials, r²SCAN missed 13 in covalent semiconductors, mostly silicon, by 0.11 eV on average (at worst 0.75 too low); 5 of H, Li and He in TiO₂, SnO₂ and In₂O₃ by 0.42 eV on average (at worst 1.15 too low); and 10 loosely measured ones, most in nitrides, by 0.43 eV on average (at worst 1.15 too low). HSE06 did about as well. None was of a halogen or in HfO₂, ZrO₂ or Al₂O₃, and a measured barrier can include trapping or be along a harder direction. The search can miss a lower form or path. A second one, with other random starts and twice the effort, moved 3 of 97 barriers by over 0.1 eV. VASP, on the same structures, came within 0.02 eV of 18 r²SCAN barriers of closed-shell defects in hosts with a gap, on average, and 0.11 at worst.", "migration_barrier_eV": {"r2SCAN": 1.0, "HSE06": 1.01}, "r2SCAN_barrier_is_for_travel": "along [0 0 1]", "directions": {"about": "These are r²SCAN's as relaxed, and those by extent count from form A. Directions and planes are in the conventional cell, and stand for their equivalents, which together may span more dimensions than one path does. All but the lowest had a lighter search, and so are upper bounds.", "r2SCAN_barriers_by_extent_of_travel_eV": {"along [0 0 1]": 1.0, "in all three dimensions": 2.03}}, "path": {"about": "Structures and energies here are r²SCAN's as relaxed, before the final single points, and energies count from form A. A letter stands for all of a form's copies by symmetry, and a hop may be taken either way. Up to five of the lowest forms are listed, with those on the path. Other atoms than those named may lie well off their sites.", "forms": {"A": {"r2SCAN_energy_eV": 0.0, "is": "C between the sites, with a displaced Sn atom 3.1 Å from it. Nearest to the guest are 3 O at 1.29 to 1.30 Å."}, "B": {"r2SCAN_energy_eV": 0.14, "is": "C between the sites. Nearest to the guest are 4 O at 1.41 Å."}, "C": {"r2SCAN_energy_eV": 0.57, "is": "C between the sites. Nearest to the guest are 3 O at 1.29 to 1.30 Å."}, "D": {"r2SCAN_energy_eV": 0.64, "is": "C between the sites. Nearest to the guest are 4 O at 1.38 to 1.46 Å."}, "E": {"r2SCAN_energy_eV": 1.08, "is": "C between the sites. Nearest to the guest are 3 O at 1.27 to 1.31 Å."}}, "hops": [{"hop": 1, "between": ["D", "A"], "largest_moves": "Sn by 0.9 Å and C by 0.5 Å", "r2SCAN_energies_along_it_eV": [0.64, 0.74, 0.4, 0.12, 0.0]}, {"hop": 2, "between": ["C", "D"], "largest_moves": "C by 0.7 Å", "r2SCAN_energies_along_it_eV": [0.57, 0.72, 1.0, 0.76, 0.64], "is_the_highest": true}, {"hop": 3, "between": ["B", "C"], "largest_moves": "O by 0.6 Å and C by 0.5 Å", "r2SCAN_energies_along_it_eV": [0.14, 0.35, 0.65, 0.6, 0.57]}], "a_sequence_of_hops_that_repeats": [1, 2, 3, 3, 2, 1], "at_the_highest_saddle": "Nearest to the guest are 3 O at 1.32 to 1.36 Å and 1 O at 1.89 Å."}, "r2SCAN_as_relaxed_by_sites_in_the_supercell_eV": {"72": 0.88, "270": 1.0, "72, for the larger cell's form and saddle": 0.88}, "structures": {"about": "The cells are the host's r²SCAN ones. The atoms are those within 4.5 Å of the guest, in Å from it, as r²SCAN relaxed them. The saddle needn't lie beside the lowest form.", "space_group": "P4_2/mnm (136)", "conventional_cell_ang": [[4.76, 0.0, 0.0], [0.0, 4.76, 0.0], [0.0, 0.0, 3.2]], "supercell_ang": [[14.28, 0.0, 0.0], [0.0, 14.28, 0.0], [0.0, 0.0, 16.002]], "lowest_form": ["C 0.00 0.00 0.00", "O 0.60 -0.13 1.13", "O 0.60 -0.13 -1.13", "O -1.28 0.23 0.00", "O 1.45 2.18 0.00", "O -1.05 -2.29 -1.58", "O -1.05 -2.29 1.58", "O 1.69 -2.57 0.00", "Sn 2.38 1.24 -1.57", "Sn 2.38 1.24 1.58", "Sn -0.15 -3.14 0.00", "O -0.99 2.60 -1.57", "O -0.99 2.60 1.57", "Sn -2.48 1.19 -1.66", "Sn -2.48 1.19 1.66", "O 3.24 0.24 0.00", "Sn -0.16 -1.32 -3.19", "Sn -0.16 -1.32 3.19", "O -1.51 0.19 -3.16", "O -1.51 0.19 3.16", "Sn -0.06 3.59 0.00", "O -3.32 2.01 0.00", "O 1.35 2.03 -3.14", "O 1.35 2.03 3.15", "O -3.85 -0.33 -1.58", "O -3.85 -0.33 1.59", "O 1.41 -2.63 -3.09", "O 1.41 -2.63 3.09", "O -3.43 -2.71 0.00", "O 3.14 0.16 -3.13", "O 3.14 0.16 3.13"], "highest_saddle": ["C 0.00 0.00 0.00", "O 0.13 1.30 -0.16", "O 0.74 -0.53 0.96", "O -1.15 -0.71 -0.17", "O 0.87 -0.59 -1.57", "Sn 2.66 0.49 -0.22", "Sn -0.59 -2.27 1.49", "O -2.12 1.28 1.41", "Sn -0.50 -2.18 -1.86", "O 0.26 -3.03 -0.17", "O -2.13 1.28 -1.78", "Sn -3.12 0.43 -0.18", "Sn -0.69 2.74 1.50", "O 2.63 1.34 1.52", "Sn -0.69 2.72 -1.86", "O 0.27 1.69 2.99", "O -1.43 -1.13 2.95", "O 2.62 1.41 -1.91", "O 3.28 -1.32 -0.17", "Sn 1.82 0.37 3.13", "O 0.24 1.71 -3.36", "Sn 1.71 0.27 -3.38", "O -1.46 -1.13 -3.34", "O -1.48 3.55 -0.18", "O -3.82 -0.69 1.37", "O -3.83 -0.68 -1.73", "Sn -3.00 0.28 3.02", "O 0.40 -2.98 3.05", "O -2.13 -3.51 1.40", "O 0.87 4.04 1.40", "O -2.07 -3.47 -1.75", "O 3.15 -1.16 2.95", "O 0.86 4.04 -1.75"]}, "warnings_in_any_run_including_those_set_aside": {"cutoff_below_recommended": "The cutoff of 420 eV is below the recommended 500 eV.", "lost_moment": "An atom or the cell lost its initial magnetic moment.", "neb_end_point": "The first end point is at least 0.438 eV higher than another geometry on the same side of the energy maximum, so the barrier from this end point is underestimated."}, "run_times": ["a first look at one charge, with several r²SCAN relaxations side by side, in our DFT code (73 atoms): 249 s on 16 vCPUs (AMD EPYC).", "a stretch of the search, which is many r²SCAN relaxations and elastic bands, in our DFT code, 2 runs (73 to 271 atoms): 4,334 to 7,196 s each on 16 vCPUs (AMD EPYC).", "r²SCAN single point, in our DFT code, 2 runs (73 atoms): 11 to 15 s each on 16 vCPUs (AMD EPYC).", "r²SCAN single point, at the higher cutoff and on the finer mesh, in our DFT code, 3 runs (271 atoms): 329 to 420 s each on 16 vCPUs (AMD EPYC).", "relaxations in r²SCAN and then in HSE06, in our DFT code, 2 runs (73 atoms): 62 to 82 s each on 16 vCPUs (AMD EPYC).", "elastic bands in r²SCAN and then in HSE06, with their ends' relaxations, in our DFT code (73 atoms): 214 s on 16 vCPUs (AMD EPYC).", "HSE06 single point, in our DFT code (73 atoms): 43 s on 16 vCPUs (AMD EPYC).", "r²SCAN single points that test a closed shell against spin-polarised states, in our DFT code, 3 runs (73 to 271 atoms): 36 to 701 s each on 16 vCPUs (AMD EPYC)."]}